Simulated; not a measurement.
{"formula": "Sr3Fe2O8", "space_group": "R-3m", "property": "refractive index and optical absorption", "method": {"name": "r²SCAN+U by independent particles, moved to HSE06's gap, without excitons, local fields, phonons or spin–orbit coupling", "program": "dft", "known_error": "We have no test on magnets, and in our tests on 54 other crystals with direct gaps over 1.2 eV, it missed the refractive index measured below the gap by 3% on average."}, "notes": ["HSE06 can hold up moments and open a false gap in a compound that is really a metal, as many with one d electron or a mixed valence are.", "The onsets share the error of HSE06's gap. In our tests on 44 magnetic insulators of 3d metals, HSE06 missed the measured gap, mostly an edge of absorption, by 0.7 eV on average, and was usually too wide.", "Coordinates of k are in the reciprocal axes of the conventional cell.", "The remaining notes are on the crystal's structure and ground state.", "In our tests on oxides, the gap in r²SCAN with a U missed measured ones by 0.5 eV on average, and was about as often too wide as too narrow.", "r²SCAN+U can choose the wrong magnetic order, or give one to a crystal that really has none."], "caution": "Some of these results are doubtful; see the notes after them.", "structure": {"cell": {"a": 5.415, "c": 20.92}, "sites": [["Sr", "3a", 0, 0, 0], ["Sr", "6c", 0, 0, 0.2052], ["Fe", "6c", 0, 0, 0.4034], ["O", "6c", 0, 0, 0.3203], ["O", "18h", 0.1668, 0.8332, 0.1025]], "relaxed_in": "r²SCAN+U (U = 2.5 eV on Fe)", "starting_structure": "a calculated one from the Alexandria database"}, "values": {"refractive_index_at_long_wavelengths": 2.29, "electronic_permittivity": 5.27, "refractive_index_at_589_nm": 1.77, "refractive_index_at_589_nm_by_polarisation": {"across c": 2.13, "along c": 1.05}, "birefringence_at_long_wavelengths": 0.319, "birefringence_at_589_nm": 1.086, "abbe_number": null, "onset_of_direct_absorption_at_1_per_μm_eV": 1.81, "onset_above_band_gap_eV": 0.1, "onset_of_direct_absorption_at_10_per_μm_eV": 1.83, "direct_absorption_at_589_nm_per_μm": 13, "efficiency_of_an_ideal_solar_cell_0.5_μm_thick_by_direct_absorption_percent": 24.8}, "ground_state": {"method": "r²SCAN+U", "program": "dft", "energy_above_hull_meV_per_atom": 156, "magnetic_order": "antiferromagnetic"}, "notes_on_the_results": {"notes": ["Every transition is moved up by 1.31 eV, which makes the least direct gap 1.81 eV, as in HSE06. The band gap in HSE06 is 1.71 eV, and without phonons nothing is absorbed between the two.", "The transition across r²SCAN+U's least direct gap, at the zone-boundary point k = (0.5, 0, 0.5), is weak: its Kane energy 2|p|²/m is 0.06 eV, as a mean over polarisations (0.02 across c and 0.14 along c). No transition at that point up to 3.0 eV higher has a mean Kane energy of 1 eV. But absorption is strong just above that gap, so the transition across the least direct gap doesn't describe the edge.", "Up to 9 eV, the mean ε₂, smoothed by 0.1 eV, has 8 peaks, of which the lowest in energy and the most prominent are 5.7 at 1.9 eV, 3.7 at 3.8 eV, 4.6 at 4.9 eV and 4.3 at 7.4 eV.", "Light of 589 nm lies above the direct gap, so the index there is the real part of a complex one, which we haven't tested and which can change fast with the wavelength. The mean index doesn't rise from 656 nm to 486, where it is 3.27 and 2.20, so it has no Abbe number.", "The mean indices, the absorption, its onsets and the efficiency are from n and k averaged over the three principal polarisations, whose permittivities are the eigenvalues of the complex tensor. The electronic permittivity is the mean of those eigenvalues in the static limit, and so needn't be the mean index squared. At 589 nm the three polarisations have indices of 1.05, 2.13 and 2.13, and coefficients 4πk/λ of 35, 2.2 and 2.2 per μm. Where the polarisations differ much, a real film or powder can be far from their mean, depending on its grains' size and orientation. Strong transitions at lower photon energies push at least one polarisation's ε₁ near or below zero there. Local fields and those transitions' lifetimes would move and weaken that resonance, so the values at this wavelength are only rough.", "Sunlight (AM1.5G) offers 22.1 mA/cm² above the band gap of 1.71 eV, of which a film 500 nm thick on a mirror, with no reflection at its front, absorbs 19.1 by direct transitions. With only the radiative loss of a perfect absorber with that gap, a film's efficiency would be 24.8%. That is as uncertain as the absorption near the edge.", "The shift exceeds the gap that it corrects, so the strength of the absorption near the edge is uncertain. Where that absorption is strong, the index is uncertain too, even at long wavelengths. In a magnet one shift for all transitions is crude, and those within an ion's own shell, which colour many such crystals, are missing."]}, "run_times": {"this_property": ["HSE06 single point with band energies (13 atoms, 49 k-points, bands at 4 k-points, spin-polarised): 44 s on 16 vCPUs (AMD EPYC).", "r²SCAN+U single point with independent-particle optics (13 atoms, 245 k-points, 119 bands, k·p interpolation between the k-points, spin-polarised): 2.1 min on 4 vCPUs (AMD EPYC).", "r²SCAN+U single point with independent-particle optics (13 atoms, 245 k-points, 1 k-point for the optics, 41 empty bands, spin-polarised): 92 s on 4 vCPUs (AMD EPYC).", "Together these used 26 vCPU-minutes."]}}